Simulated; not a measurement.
{"series": "the step X–Y + HF → X–F + H–Y (X and Y are the bond's own atoms), at the bonds of one interface in a stack of amorphous SiO₂ on amorphous InGaZnO₄ (model 2), at interface 1, amorphous InGaZnO₄ under amorphous SiO₂", "what_changes": "the bond", "about": "These values are gathered from the members' own records, and the series may have further members that aren't given here. A pair of members is compared in the methods that have both. The methods disagree on it if two put it in opposite orders, each by more than any stated margin, and it's otherwise too close to tell if one is within that margin. Signs are counted likewise. A percentage is null where the mean size is within the margin. Agreement between methods doesn't show that they're right.", "quantities": [{"quantity": "the barrier from the start, in eV", "methods_and_checks": ["Plane-wave PAW DFT, with waves that fade out about a cutoff of 510 eV and end at 561, the one k-point (¼, ¼, ¼) and 0.01 eV of Gaussian smearing. A learned potential proposed each route, and r²SCAN and HSE06 each relaxed its ends and its elastic band, unless a member's note says otherwise. The other hybrids are single points on HSE06's path, and the other functionals on r²SCAN's. Each member has its own lowest route, so the partner atoms can differ, as well as what the series changes. A route has a start and an end. Each is this route's own local minimum, with the reactants or the products side by side, and their lowest form can lie well under it. Against 10 measured activation energies of H₂'s reaction with dangling bonds and of the H's loss, with zero-point terms, HSE06 was 0.35 eV off on average (16% of their size). That missed our marks, but beat predicting no change between like cases. The others' mean misses were: HISS 0.36 eV (17%), r²SCAN 0.39 eV (18%). At the Si and Ge of a channel, its barriers counted from H₂ in the gas were on average 0.33 eV too low (21%), and its energies to free an H atom 0.48 eV too high (18%). Some of the measured barriers count from H₂ dissolved in the oxide, which could move that first error by 0.1 eV (6%) either way. Those are all in Si, SiGe, SiC or SiO₂, and no other material's, passivant's or step's energy was checked."], "members": [{"member": "one of the stack's own In–O bonds, at In36–O87, 0.4 Å into the amorphous SiO₂ from interface 1, amorphous InGaZnO₄ under amorphous SiO₂", "note": "In HSE06 and r²SCAN the step between the relaxed ends differs from its name, as Si149–F246 also forms. In r²SCAN the end lies under 0.03 eV below the top, and so is hardly a minimum.", "HSE06": 1.38, "HISS": 1.53, "r²SCAN": 1.23, "r²SCAN+rVV10": 1.2, "RPBE": 1.22}, {"member": "one of the stack's own Si–O bonds, at Si168–O207, 2.1 Å into the amorphous SiO₂ from interface 1, amorphous InGaZnO₄ under amorphous SiO₂", "note": "In HSE06 and r²SCAN an atom over 5 Å away moves by over 0.4 Å between the ends, so the energies may include a change in the stack itself.", "HSE06": 1.89, "HISS": 1.98, "r²SCAN": 1.93, "r²SCAN+rVV10": 1.95, "RPBE": 1.77}, {"member": "one of the stack's own Zn–O bonds, at Zn58–O180, 0.1 Å into the amorphous SiO₂ from interface 1, amorphous InGaZnO₄ under amorphous SiO₂", "note": "In HSE06 the program warned that an end may lie above its minimum, which would make the barrier from it too low. In HSE06 and r²SCAN an atom over 5 Å away moves by over 0.4 Å between the ends, so the energies may include a change in the stack itself.", "HSE06": 0.56, "HISS": 0.61, "r²SCAN": 0.45, "r²SCAN+rVV10": 0.45, "RPBE": 0.44}], "agreement": {"margin": 0.05, "all methods": {"on_each_member's_sign": {"agree": 3, "disagree": 0}, "on_each_pair's_order": {"agree": 3, "disagree": 0}}, "HISS against HSE06": {"on_each_member's_sign": {"agree": 3, "disagree": 0}, "on_each_pair's_order": {"agree": 3, "disagree": 0}, "mean_difference": 0.0967, "mean_absolute_difference_as_percent_of_the_mean_size": 7.6, "mean_absolute_difference_in_changes_between_members_as_percent_of_their_mean_size": 7.5}, "r²SCAN against HSE06": {"on_each_member's_sign": {"agree": 3, "disagree": 0}, "on_each_pair's_order": {"agree": 3, "disagree": 0}, "mean_difference": -0.0733, "mean_absolute_difference_as_percent_of_the_mean_size": 7.8, "mean_absolute_difference_in_changes_between_members_as_percent_of_their_mean_size": 14.3}, "r²SCAN+rVV10 against HSE06": {"on_each_member's_sign": {"agree": 3, "disagree": 0}, "on_each_pair's_order": {"agree": 3, "disagree": 0}, "mean_difference": -0.0767, "mean_absolute_difference_as_percent_of_the_mean_size": 9.1, "mean_absolute_difference_in_changes_between_members_as_percent_of_their_mean_size": 18.0}, "RPBE against HSE06": {"on_each_member's_sign": {"agree": 3, "disagree": 0}, "on_each_pair's_order": {"agree": 3, "disagree": 0}, "mean_difference": -0.133, "mean_absolute_difference_as_percent_of_the_mean_size": 10.4, "mean_absolute_difference_in_changes_between_members_as_percent_of_their_mean_size": 3.0}}}, {"quantity": "the reverse barrier, in eV", "methods_and_checks": ["Plane-wave PAW DFT, with waves that fade out about a cutoff of 510 eV and end at 561, the one k-point (¼, ¼, ¼) and 0.01 eV of Gaussian smearing. A learned potential proposed each route, and r²SCAN and HSE06 each relaxed its ends and its elastic band, unless a member's note says otherwise. The other hybrids are single points on HSE06's path, and the other functionals on r²SCAN's. Each member has its own lowest route, so the partner atoms can differ, as well as what the series changes. A route has a start and an end. Each is this route's own local minimum, with the reactants or the products side by side, and their lowest form can lie well under it. Against 10 measured activation energies of H₂'s reaction with dangling bonds and of the H's loss, with zero-point terms, HSE06 was 0.35 eV off on average (16% of their size). That missed our marks, but beat predicting no change between like cases. The others' mean misses were: HISS 0.36 eV (17%), r²SCAN 0.39 eV (18%). At the Si and Ge of a channel, its barriers counted from H₂ in the gas were on average 0.33 eV too low (21%), and its energies to free an H atom 0.48 eV too high (18%). Some of the measured barriers count from H₂ dissolved in the oxide, which could move that first error by 0.1 eV (6%) either way. Those are all in Si, SiGe, SiC or SiO₂, and no other material's, passivant's or step's energy was checked."], "members": [{"member": "one of the stack's own In–O bonds, at In36–O87, 0.4 Å into the amorphous SiO₂ from interface 1, amorphous InGaZnO₄ under amorphous SiO₂", "note": "In HSE06 and r²SCAN the step between the relaxed ends differs from its name, as Si149–F246 also forms. In r²SCAN the end lies under 0.03 eV below the top, and so is hardly a minimum.", "HSE06": 0.06, "HISS": 0.11, "r²SCAN": 0.0, "r²SCAN+rVV10": 0.0, "RPBE": 0.0}, {"member": "one of the stack's own Si–O bonds, at Si168–O207, 2.1 Å into the amorphous SiO₂ from interface 1, amorphous InGaZnO₄ under amorphous SiO₂", "note": "In HSE06 and r²SCAN an atom over 5 Å away moves by over 0.4 Å between the ends, so the energies may include a change in the stack itself.", "HSE06": 0.79, "HISS": 0.83, "r²SCAN": 0.8, "r²SCAN+rVV10": 0.79, "RPBE": 0.74}, {"member": "one of the stack's own Zn–O bonds, at Zn58–O180, 0.1 Å into the amorphous SiO₂ from interface 1, amorphous InGaZnO₄ under amorphous SiO₂", "note": "In HSE06 the program warned that an end may lie above its minimum, which would make the barrier from it too low. In HSE06 and r²SCAN an atom over 5 Å away moves by over 0.4 Å between the ends, so the energies may include a change in the stack itself.", "HSE06": 0.99, "HISS": 1.07, "r²SCAN": 0.97, "r²SCAN+rVV10": 0.96, "RPBE": 0.95}], "agreement": {"margin": 0.05, "all methods": {"on_each_member's_sign": {"agree": 2, "disagree": 0, "too_close_to_tell": 1}, "on_each_pair's_order": {"agree": 3, "disagree": 0}}, "HISS against HSE06": {"on_each_member's_sign": {"agree": 3, "disagree": 0}, "on_each_pair's_order": {"agree": 3, "disagree": 0}, "mean_difference": 0.0567, "mean_absolute_difference_as_percent_of_the_mean_size": 9.2, "mean_absolute_difference_in_changes_between_members_as_percent_of_their_mean_size": 4.3}, "r²SCAN against HSE06": {"on_each_member's_sign": {"agree": 2, "disagree": 0, "too_close_to_tell": 1}, "on_each_pair's_order": {"agree": 3, "disagree": 0}, "mean_difference": -0.0233, "mean_absolute_difference_as_percent_of_the_mean_size": 4.9, "mean_absolute_difference_in_changes_between_members_as_percent_of_their_mean_size": 7.5}, "r²SCAN+rVV10 against HSE06": {"on_each_member's_sign": {"agree": 2, "disagree": 0, "too_close_to_tell": 1}, "on_each_pair's_order": {"agree": 3, "disagree": 0}, "mean_difference": -0.03, "mean_absolute_difference_as_percent_of_the_mean_size": 4.9, "mean_absolute_difference_in_changes_between_members_as_percent_of_their_mean_size": 6.5}, "RPBE against HSE06": {"on_each_member's_sign": {"agree": 2, "disagree": 0, "too_close_to_tell": 1}, "on_each_pair's_order": {"agree": 3, "disagree": 0}, "mean_difference": -0.05, "mean_absolute_difference_as_percent_of_the_mean_size": 8.2, "mean_absolute_difference_in_changes_between_members_as_percent_of_their_mean_size": 2.2}}}, {"quantity": "the reaction energy, in eV", "methods_and_checks": ["Plane-wave PAW DFT, with waves that fade out about a cutoff of 510 eV and end at 561, the one k-point (¼, ¼, ¼) and 0.01 eV of Gaussian smearing. A learned potential proposed each route, and r²SCAN and HSE06 each relaxed its ends and its elastic band, unless a member's note says otherwise. The other hybrids are single points on HSE06's path, and the other functionals on r²SCAN's. Each member has its own lowest route, so the partner atoms can differ, as well as what the series changes. A route has a start and an end. Each is this route's own local minimum, with the reactants or the products side by side, and their lowest form can lie well under it. Against 10 measured activation energies of H₂'s reaction with dangling bonds and of the H's loss, with zero-point terms, HSE06 was 0.35 eV off on average (16% of their size). That missed our marks, but beat predicting no change between like cases. The others' mean misses were: HISS 0.36 eV (17%), r²SCAN 0.39 eV (18%). At the Si and Ge of a channel, its barriers counted from H₂ in the gas were on average 0.33 eV too low (21%), and its energies to free an H atom 0.48 eV too high (18%). Some of the measured barriers count from H₂ dissolved in the oxide, which could move that first error by 0.1 eV (6%) either way. Those are all in Si, SiGe, SiC or SiO₂, and no other material's, passivant's or step's energy was checked."], "members": [{"member": "one of the stack's own In–O bonds, at In36–O87, 0.4 Å into the amorphous SiO₂ from interface 1, amorphous InGaZnO₄ under amorphous SiO₂", "note": "In HSE06 and r²SCAN the step between the relaxed ends differs from its name, as Si149–F246 also forms. In r²SCAN the end lies under 0.03 eV below the top, and so is hardly a minimum.", "HSE06": 1.32, "HISS": 1.42, "r²SCAN": 1.23, "r²SCAN+rVV10": 1.2, "RPBE": 1.22}, {"member": "one of the stack's own Si–O bonds, at Si168–O207, 2.1 Å into the amorphous SiO₂ from interface 1, amorphous InGaZnO₄ under amorphous SiO₂", "note": "In HSE06 and r²SCAN an atom over 5 Å away moves by over 0.4 Å between the ends, so the energies may include a change in the stack itself.", "HSE06": 1.1, "HISS": 1.14, "r²SCAN": 1.13, "r²SCAN+rVV10": 1.16, "RPBE": 1.03}, {"member": "one of the stack's own Zn–O bonds, at Zn58–O180, 0.1 Å into the amorphous SiO₂ from interface 1, amorphous InGaZnO₄ under amorphous SiO₂", "note": "In HSE06 the program warned that an end may lie above its minimum, which would make the barrier from it too low. In HSE06 and r²SCAN an atom over 5 Å away moves by over 0.4 Å between the ends, so the energies may include a change in the stack itself.", "HSE06": -0.43, "HISS": -0.46, "r²SCAN": -0.51, "r²SCAN+rVV10": -0.52, "RPBE": -0.51}], "agreement": {"margin": 0.05, "all methods": {"on_each_member's_sign": {"agree": 3, "disagree": 0}, "on_each_pair's_order": {"agree": 2, "disagree": 0, "too_close_to_tell": 1}}, "HISS against HSE06": {"on_each_member's_sign": {"agree": 3, "disagree": 0}, "on_each_pair's_order": {"agree": 3, "disagree": 0}, "mean_difference": 0.0367, "mean_absolute_difference_as_percent_of_the_mean_size": 6.0, "mean_absolute_difference_in_changes_between_members_as_percent_of_their_mean_size": 7.4}, "r²SCAN against HSE06": {"on_each_member's_sign": {"agree": 3, "disagree": 0}, "on_each_pair's_order": {"agree": 3, "disagree": 0}, "mean_difference": -0.0467, "mean_absolute_difference_as_percent_of_the_mean_size": 7.0, "mean_absolute_difference_in_changes_between_members_as_percent_of_their_mean_size": 6.9}, "r²SCAN+rVV10 against HSE06": {"on_each_member's_sign": {"agree": 3, "disagree": 0}, "on_each_pair's_order": {"agree": 2, "disagree": 0, "too_close_to_tell": 1}, "mean_difference": -0.05, "mean_absolute_difference_as_percent_of_the_mean_size": 9.5, "mean_absolute_difference_in_changes_between_members_as_percent_of_their_mean_size": 10.3}, "RPBE against HSE06": {"on_each_member's_sign": {"agree": 3, "disagree": 0}, "on_each_pair's_order": {"agree": 3, "disagree": 0}, "mean_difference": -0.0833, "mean_absolute_difference_as_percent_of_the_mean_size": 8.8, "mean_absolute_difference_in_changes_between_members_as_percent_of_their_mean_size": 1.7}}}, {"quantity": "the top's height over the separated reactants, with the site neutral, any molecule in the gas and any carrier at the band edge of amorphous InGaZnO₄, in eV", "methods_and_checks": ["Plane-wave PAW DFT, with waves that fade out about a cutoff of 510 eV and end at 561, the one k-point (¼, ¼, ¼) and 0.01 eV of Gaussian smearing. A learned potential proposed each route, and r²SCAN and HSE06 each relaxed its ends and its elastic band, unless a member's note says otherwise. The other hybrids are single points on HSE06's path, and the other functionals on r²SCAN's. Each member has its own lowest route, so the partner atoms can differ, as well as what the series changes. A route has a start and an end. Each is this route's own local minimum, with the reactants or the products side by side, and their lowest form can lie well under it. Against 10 measured activation energies of H₂'s reaction with dangling bonds and of the H's loss, with zero-point terms, HSE06 was 0.35 eV off on average (16% of their size). That missed our marks, but beat predicting no change between like cases. The others' mean misses were: HISS 0.36 eV (17%), r²SCAN 0.39 eV (18%). At the Si and Ge of a channel, its barriers counted from H₂ in the gas were on average 0.33 eV too low (21%), and its energies to free an H atom 0.48 eV too high (18%). Some of the measured barriers count from H₂ dissolved in the oxide, which could move that first error by 0.1 eV (6%) either way. Those are all in Si, SiGe, SiC or SiO₂, and no other material's, passivant's or step's energy was checked."], "members": [{"member": "one of the stack's own In–O bonds, at In36–O87, 0.4 Å into the amorphous SiO₂ from interface 1, amorphous InGaZnO₄ under amorphous SiO₂", "note": "In HSE06 and r²SCAN the step between the relaxed ends differs from its name, as Si149–F246 also forms. In r²SCAN the end lies under 0.03 eV below the top, and so is hardly a minimum.", "HSE06": 1.42, "HISS": 1.49, "r²SCAN": 1.04, "r²SCAN+rVV10": 0.85, "RPBE": 1.66}, {"member": "one of the stack's own Si–O bonds, at Si168–O207, 2.1 Å into the amorphous SiO₂ from interface 1, amorphous InGaZnO₄ under amorphous SiO₂", "note": "In HSE06 and r²SCAN an atom over 5 Å away moves by over 0.4 Å between the ends, so the energies may include a change in the stack itself.", "HSE06": 1.99, "HISS": 2.0, "r²SCAN": 1.81, "r²SCAN+rVV10": 1.66, "RPBE": 2.31}, {"member": "one of the stack's own Zn–O bonds, at Zn58–O180, 0.1 Å into the amorphous SiO₂ from interface 1, amorphous InGaZnO₄ under amorphous SiO₂", "note": "In HSE06 the program warned that an end may lie above its minimum, which would make the barrier from it too low. In HSE06 and r²SCAN an atom over 5 Å away moves by over 0.4 Å between the ends, so the energies may include a change in the stack itself.", "HSE06": 0.77, "HISS": 0.73, "r²SCAN": 0.44, "r²SCAN+rVV10": 0.25, "RPBE": 1.13}], "agreement": {"margin": 0.05, "all methods": {"on_each_member's_sign": {"agree": 3, "disagree": 0}, "on_each_pair's_order": {"agree": 3, "disagree": 0}}, "HISS against HSE06": {"on_each_member's_sign": {"agree": 3, "disagree": 0}, "on_each_pair's_order": {"agree": 3, "disagree": 0}, "mean_difference": 0.0133, "mean_absolute_difference_as_percent_of_the_mean_size": 2.9, "mean_absolute_difference_in_changes_between_members_as_percent_of_their_mean_size": 9.0}, "r²SCAN against HSE06": {"on_each_member's_sign": {"agree": 3, "disagree": 0}, "on_each_pair's_order": {"agree": 3, "disagree": 0}, "mean_difference": -0.297, "mean_absolute_difference_as_percent_of_the_mean_size": 21.3, "mean_absolute_difference_in_changes_between_members_as_percent_of_their_mean_size": 16.4}, "r²SCAN+rVV10 against HSE06": {"on_each_member's_sign": {"agree": 3, "disagree": 0}, "on_each_pair's_order": {"agree": 3, "disagree": 0}, "mean_difference": -0.473, "mean_absolute_difference_as_percent_of_the_mean_size": 34.0, "mean_absolute_difference_in_changes_between_members_as_percent_of_their_mean_size": 19.7}, "RPBE against HSE06": {"on_each_member's_sign": {"agree": 3, "disagree": 0}, "on_each_pair's_order": {"agree": 3, "disagree": 0}, "mean_difference": 0.307, "mean_absolute_difference_as_percent_of_the_mean_size": 22.0, "mean_absolute_difference_in_changes_between_members_as_percent_of_their_mean_size": 9.8}}}]}